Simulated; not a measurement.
{"formula": "LuTaO4", "space_group": "C2/c", "property": "shifts of the vibrations at Γ with pressure", "method": {"name": "harmonic modes at Γ, from force constants by perturbation theory in r²SCAN, in cells with 2% less and more volume, with the shape and atoms relaxed", "program": "The DFT code, with our own scripts for the modes and their slopes", "known_error": "In our tests on 14 insulators without moments, half of 62 measured slopes, all under 10 cm⁻¹ per GPa, were met within 0.4, and nine in ten within 1.1."}, "notes": ["A Grüneisen parameter is −d ln ν/d ln V, and a slope is that times the frequency over the bulk modulus, both at zero pressure and 0 K.", "In our tests, two codes' Grüneisen parameters differed by up to 0.15 for lines above 170 cm⁻¹, and mostly by up to 0.4 for those from 90 to 150, and none under 90 was compared. For a line near 90 cm⁻¹ that pressure softens fast, they were −5.9 and −4.4.", "Polar modes are taken at their transverse frequencies.", "The cell's angles change too, so the axes' changes needn't add up to the volume's.", "The values leave out spin–orbit coupling.", "The remaining notes are on the crystal's structure and ground state.", "In a wide-gap oxide of Ti, V, Nb, Ta, Mo or W, the gap in r²SCAN is typically 0 to 15% below the measured edge of absorption, by our tests."], "structure": {"cell": {"a": 6.918, "b": 10.831, "c": 5.025, "beta": 131.04}, "sites": [["Lu", "4e", 0, 0.1314, 0.25], ["Ta", "4e", 0, 0.6033, 0.25], ["O", "8f", 0.1612, 0.2887, 0.6608], ["O", "8f", 0.246, 0.4684, 0.2173]], "relaxed_in": "r²SCAN", "starting_structure": "a calculated one from the Materials Project"}, "values": {"highest_mode_slope_cm-1_per_GPa": 2.9, "highest_mode_gruneisen_parameter": 0.6, "least_gruneisen_parameter_of_modes_from_50_cm-1": -0.25, "modes": [{"frequency_cm-1": 103, "symmetry": "Ag", "allowed_in": "Raman", "gruneisen_parameter": 2.2, "slope_cm-1_per_GPa": 1.3, "kinetic_energy_and_motion": "Ta 46%, Lu 45%"}, {"frequency_cm-1": 106, "symmetry": "Bg", "allowed_in": "Raman", "gruneisen_parameter": 2.3, "slope_cm-1_per_GPa": 1.4, "kinetic_energy_and_motion": "Lu 68%, Ta 29%"}, {"frequency_cm-1": 123, "symmetry": "Bg", "allowed_in": "Raman", "gruneisen_parameter": 2.0, "slope_cm-1_per_GPa": 1.4, "kinetic_energy_and_motion": "Lu 80%, Ta 19%"}, {"frequency_cm-1": 127, "symmetry": "Au", "allowed_in": "infrared", "gruneisen_parameter": 2.4, "slope_cm-1_per_GPa": 1.8, "kinetic_energy_and_motion": "Lu 53%, Ta 43%"}, {"frequency_cm-1": 157, "symmetry": "Bu", "allowed_in": "infrared", "gruneisen_parameter": 0.6, "slope_cm-1_per_GPa": 0.6, "kinetic_energy_and_motion": "Ta 44%, Lu 38%, O 18%"}, {"frequency_cm-1": 165, "symmetry": "Bu", "allowed_in": "infrared", "gruneisen_parameter": 2.4, "slope_cm-1_per_GPa": 2.3, "kinetic_energy_and_motion": "O 71%, Lu 27%"}, {"frequency_cm-1": 167, "symmetry": "Bg", "allowed_in": "Raman", "gruneisen_parameter": 1.0, "slope_cm-1_per_GPa": 1.0, "kinetic_energy_and_motion": "Ta 57%, Lu 35%"}, {"frequency_cm-1": 172, "symmetry": "Bu", "allowed_in": "infrared", "gruneisen_parameter": 2.36, "slope_cm-1_per_GPa": 2.4, "kinetic_energy_and_motion": "O 53%, Lu 26%, Ta 22%"}, {"frequency_cm-1": 175, "symmetry": "Ag", "allowed_in": "Raman", "gruneisen_parameter": 1.79, "slope_cm-1_per_GPa": 1.8, "kinetic_energy_and_motion": "Lu 53%, Ta 35%"}, {"frequency_cm-1": 182, "symmetry": "Bu", "allowed_in": "infrared", "gruneisen_parameter": -0.14, "slope_cm-1_per_GPa": -0.1, "kinetic_energy_and_motion": "O 57%, Lu 23%, Ta 20%"}, {"frequency_cm-1": 195, "symmetry": "Bg", "allowed_in": "Raman", "gruneisen_parameter": 1.36, "slope_cm-1_per_GPa": 1.5, "kinetic_energy_and_motion": "Ta 74%; shifts TaO₄ groups"}, {"frequency_cm-1": 234, "symmetry": "Ag", "allowed_in": "Raman", "gruneisen_parameter": 2.05, "slope_cm-1_per_GPa": 2.8, "kinetic_energy_and_motion": "O 99%; turns TaO₄ groups"}, {"frequency_cm-1": 254, "symmetry": "Au", "allowed_in": "infrared", "gruneisen_parameter": -0.25, "slope_cm-1_per_GPa": -0.4, "kinetic_energy_and_motion": "O 92%; bends TaO₄ groups"}, {"frequency_cm-1": 293, "symmetry": "Au", "allowed_in": "infrared", "gruneisen_parameter": 1.57, "slope_cm-1_per_GPa": 2.7, "kinetic_energy_and_motion": "O 99%; turns TaO₄ groups"}, {"frequency_cm-1": 323, "symmetry": "Ag", "allowed_in": "Raman", "gruneisen_parameter": 1.03, "slope_cm-1_per_GPa": 1.9, "kinetic_energy_and_motion": "O 91%; bends TaO₄ groups"}, {"frequency_cm-1": 340, "symmetry": "Bg", "allowed_in": "Raman", "gruneisen_parameter": 1.28, "slope_cm-1_per_GPa": 2.5, "kinetic_energy_and_motion": "O 96%; turns TaO₄ groups"}, {"frequency_cm-1": 342, "symmetry": "Bu", "allowed_in": "infrared", "gruneisen_parameter": 1.78, "slope_cm-1_per_GPa": 3.5, "kinetic_energy_and_motion": "O 96%; turns TaO₄ groups"}, {"frequency_cm-1": 345, "symmetry": "Ag", "allowed_in": "Raman", "gruneisen_parameter": 0.75, "slope_cm-1_per_GPa": 1.5, "kinetic_energy_and_motion": "O 98%; bends TaO₄ groups"}, {"frequency_cm-1": 384, "symmetry": "Bg", "allowed_in": "Raman", "gruneisen_parameter": 1.93, "slope_cm-1_per_GPa": 4.3, "kinetic_energy_and_motion": "O 92%; turns TaO₄ groups"}, {"frequency_cm-1": 398, "symmetry": "Bu", "allowed_in": "infrared", "gruneisen_parameter": 1.52, "slope_cm-1_per_GPa": 3.5, "kinetic_energy_and_motion": "O 97%; turns TaO₄ groups"}, {"frequency_cm-1": 427, "symmetry": "Bg", "allowed_in": "Raman", "gruneisen_parameter": 1.24, "slope_cm-1_per_GPa": 3.1, "kinetic_energy_and_motion": "O 99%; bends TaO₄ groups"}, {"frequency_cm-1": 440, "symmetry": "Au", "allowed_in": "infrared", "gruneisen_parameter": 1.03, "slope_cm-1_per_GPa": 2.6, "kinetic_energy_and_motion": "O 94%; bends TaO₄ groups"}, {"frequency_cm-1": 455, "symmetry": "Bg", "allowed_in": "Raman", "gruneisen_parameter": 1.5, "slope_cm-1_per_GPa": 4.0, "kinetic_energy_and_motion": "O 100%; bends TaO₄ groups"}, {"frequency_cm-1": 491, "symmetry": "Ag", "allowed_in": "Raman", "gruneisen_parameter": 1.25, "slope_cm-1_per_GPa": 3.6, "kinetic_energy_and_motion": "O 99%; bends TaO₄ groups"}, {"frequency_cm-1": 546, "symmetry": "Bu", "allowed_in": "infrared", "gruneisen_parameter": 0.85, "slope_cm-1_per_GPa": 2.7, "kinetic_energy_and_motion": "O 86%; stretches Ta–O antisymmetrically"}, {"frequency_cm-1": 554, "symmetry": "Au", "allowed_in": "infrared", "gruneisen_parameter": 1.2, "slope_cm-1_per_GPa": 3.9, "kinetic_energy_and_motion": "O 99%; bends TaO₄ groups"}, {"frequency_cm-1": 646, "symmetry": "Au", "allowed_in": "infrared", "gruneisen_parameter": 0.98, "slope_cm-1_per_GPa": 3.7, "kinetic_energy_and_motion": "O 97%; stretches Ta–O antisymmetrically"}, {"frequency_cm-1": 663, "symmetry": "Bu", "allowed_in": "infrared", "gruneisen_parameter": 0.86, "slope_cm-1_per_GPa": 3.3, "kinetic_energy_and_motion": "O 92%; stretches Ta–O antisymmetrically"}, {"frequency_cm-1": 676, "symmetry": "Bg", "allowed_in": "Raman", "gruneisen_parameter": 1.0, "slope_cm-1_per_GPa": 3.9, "kinetic_energy_and_motion": "O 96%; stretches Ta–O antisymmetrically"}, {"frequency_cm-1": 677, "symmetry": "Ag", "allowed_in": "Raman", "gruneisen_parameter": 0.76, "slope_cm-1_per_GPa": 3.0, "kinetic_energy_and_motion": "O 95%; stretches Ta–O antisymmetrically"}, {"frequency_cm-1": 717, "symmetry": "Bg", "allowed_in": "Raman", "gruneisen_parameter": 0.9, "slope_cm-1_per_GPa": 3.8, "kinetic_energy_and_motion": "O 94%; stretches Ta–O antisymmetrically"}, {"frequency_cm-1": 803, "symmetry": "Au", "allowed_in": "infrared", "gruneisen_parameter": 0.64, "slope_cm-1_per_GPa": 3.0, "kinetic_energy_and_motion": "O 100%; stretches Ta–O symmetrically"}, {"frequency_cm-1": 824, "symmetry": "Ag", "allowed_in": "Raman", "gruneisen_parameter": 0.6, "slope_cm-1_per_GPa": 2.9, "kinetic_energy_and_motion": "O 98%; stretches Ta–O"}], "bulk_modulus_GPa": 172, "percent_change_of_axes_for_1_percent_of_volume": {"a": 0.27, "b": 0.46, "c": 0.23}}, "ground_state": {"method": "r²SCAN", "program": "dft", "energy_above_hull_meV_per_atom": 0, "magnetic_order": "none"}, "notes_on_the_results": {"notes": ["A separate calculation of its harmonic spectrum, by frozen waves, found no imaginary mode at its own wavevectors."]}, "run_times": {"this_property": ["r²SCAN relaxation in a fixed cell, 9 runs (12 atoms, 288 k-points): from 9 s (1 step) to 25 s (5 steps) on 16 vCPUs (AMD EPYC), summing to 2.6 min.", "r²SCAN DFPT Γ-point phonons with their ground state, 3 runs (12 atoms, 75 k-points): 17 to 20 s each on 16 vCPUs (AMD EPYC), summing to 55 s.", "Together these used 57 vCPU-minutes."]}}